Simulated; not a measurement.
{"step": "HCOOH* → HCO* + OH*", "covered_by": "(Cp)*, 3 in the cell, or 1.6 a nm²", "abbreviations": {"Cp": "cyclopentadienyl, C5H5"}, "face": "Ir(211)", "about": "Part of a network of reactions for the thermal atomic layer deposition of Ir on itself. The slab was cut from the crystal at rev-vdW-DF2's lattice (a = 3.859 Å), and is 8.5 Å thick, with its lowest 50% of atoms held. It has (111) terraces three atoms wide, between (100) steps. In rev-vdW-DF2's tests of this slab with Cl, CO and an adatom, a finer k-mesh than the energies' moved an energy of adsorption by up to 0.008 eV (0.4%), a wider cell (where the site was the same) by 0.009 eV (0.5%), and more held layers by 0.02 eV (1.2%), where the percentages are of those energies' mean size.", "method": "Plane-wave PAW DFT in our DFT code. rev-vdW-DF2 made the structures and vibrations, from starts that learned potentials proposed, and r²SCAN+rVV10, optB88-vdW and RPBE are single points on those structures. optB88-vdW is close kin to rev-vdW-DF2, so their agreement shows little. RPBE has no dispersion, so it binds large fragments too weakly, to the slab and to each other. A star marks what is adsorbed. Energies are electronic, with no zero-point energy unless they say so. PET-MAD ran with D3 dispersion. The slab is Ir120, with its lowest 60 atoms held, in a cell of 1.82 nm² by 25 Å, with a dipole correction. Its k-mesh is 2×2 shifted for structures and 2×2 shifted for energies, which are extrapolated from a Gaussian smearing of 0.2 eV. Each energy had a search for lower electronic states. rev-vdW-DF2's also tested for a magnet, and the other methods have spin only where it found one. In a bond or a structure the slab's atoms are marked (s) and the layer's (l), and z is from the slab's highest atom under the layer alone. Atoms count as bonded within 1.22 times the sum of their covalent radii plus 0.1 Å, and hollows of different stacking aren't told apart. Wavenumbers are with the slab held still, so by the reduced mass the stretch of a bond to one of its atoms is too low, by up to about half where that atom is much the lighter. The layer is held still too, so the stretch of a heavy atom's bond to one of its light atoms can be several times too low. The layer's copies are spectators, and whatever the equation names is added to them. Every structure has that same count, which stay whole on the slab but are arranged anew, and its energy is taken against the layer alone, as its own search arranged it, which needn't be the lowest way. What is added can squeeze the spectators into the rest of a small cell, which can cost more than on a wide face at this coverage. Only a metal atom that is added, bare or in a complex, may bond to spectators, and not if one of its ligands is their like. Any other bond to one counts as another species, and so as another step. Whether such a layer would form, or last at a process's temperature, isn't tested here. Each reactant and product is at its lowest found, in a cell of its own with the whole layer.", "the_layer_alone_in_rev-vdW-DF2": {"copies_by_their_bonds": {"C to 1 Ir (×5)": 3}}, "search": "The learned potential PET-MAD began 18 scans and 40 guesses with the bonds half made, tried tops in 64 further arrangements of the spectators, and refined the lowest. DFT tried 3 of its lowest paths, and a lower one may exist. Moves between sites, of the spectators too, are taken to be faster than the step.", "known_errors": ["Against 15 barriers of small molecules on Ru, Rh, Ir and NiAl, derived from measurements (three are those of functionals that match molecular beams, one of them RPBE), the mean absolute error was 0.41 eV (46% of the mean size) in rev-vdW-DF2, 0.50 (55%) in r²SCAN+rVV10, 0.35 (39%) in optB88-vdW and 0.16 (18%) in RPBE. On average rev-vdW-DF2 put the 7 from the gas 0.56 eV (77%) too low, the 5 splittings on the surface 0.29 eV (31%) too low and the 3 recombinations 0.28 eV (22%) too high. In rev-vdW-DF2, 29 differences between them of over 0.2 eV (0.87 on average) were 58% off, and 86% had the right sign. So rev-vdW-DF2 missed our pass mark (0.2 eV and 25%, with differences under 50% off and 85% right in sign). RPBE met it. Trends between faces are barely tested. No measured case had a halogen, a precursor or a large ligand, or was on Mo or a silicide.", "That check is of clean faces. Among spectators only two values were checked, water's binding among O on Ru and CO's barrier to burning among O on Rh (with 0.44 of a layer, against the measured 0.5), and the mean absolute error was 0.18 eV (20% of the mean size) in rev-vdW-DF2, 0.33 (37%) in r²SCAN+rVV10, 0.18 (21%) in optB88-vdW and 0.27 (30%) in RPBE. These are too few for a pass.", "A lower arrangement may exist. A fragment that is no step's reactant has seldom had such a start.", "Of 161 random states and tops on covered faces, a search twice as long from another seed found one lower by over 0.1 eV for 29 (18%), by 1.12 eV at most, and only a higher one for 25. It found one for 1 of the 2 that had none.", "In 14 random cases with no spin in the narrower cells, VASP's r²SCAN+rVV10 gave the saddles' heights over their two ends within 0.008 eV of this program's on average (1.0% of their mean size), and 0.04 eV at worst."], "outcome": "The top is a saddle that was converged on DFT's forces, with a negative curvature along its mode. DFT relaxations from its two sides gave the structures before and after it. Those could stop at 0.05 eV/Å, so either may be a shelf and no true minimum.", "top_above_the_reactants_eV": {"covered": {"rev-vdW-DF2": 0.42, "r²SCAN+rVV10": 0.4, "optB88-vdW": 0.42, "RPBE": 0.63, "range": "0.23 eV, 49% of their mean size (0.02 eV without RPBE)"}, "clean": {"rev-vdW-DF2": 0.48, "r²SCAN+rVV10": 0.46, "optB88-vdW": 0.47, "RPBE": 0.7}}, "top_above_the_free_molecule_eV": {"covered": {"rev-vdW-DF2": -0.64, "r²SCAN+rVV10": -0.89, "optB88-vdW": -0.67, "RPBE": 0.31, "range": "1.20 eV, 191% of their mean size (0.25 eV without RPBE)", "signs": "differ, but only by RPBE's"}, "clean": {"rev-vdW-DF2": -0.63, "r²SCAN+rVV10": -0.89, "optB88-vdW": -0.65, "RPBE": 0.23}}, "top_above_the_products_eV": {"covered": {"rev-vdW-DF2": 1.22, "r²SCAN+rVV10": 1.33, "optB88-vdW": 1.21, "RPBE": 1.39, "range": "0.18 eV, 14% of their mean size (0.12 eV without RPBE)"}, "clean": {"rev-vdW-DF2": 1.37, "r²SCAN+rVV10": 1.49, "optB88-vdW": 1.36, "RPBE": 1.48}}, "reaction_energy_eV": {"covered": {"rev-vdW-DF2": -0.8, "r²SCAN+rVV10": -0.92, "optB88-vdW": -0.79, "RPBE": -0.76, "range": "0.16 eV, 20% of their mean size (0.13 eV without RPBE)", "signs": "agree"}, "clean": {"rev-vdW-DF2": -0.89, "r²SCAN+rVV10": -1.03, "optB88-vdW": -0.88, "RPBE": -0.78}}, "rise_of_the_top_from_the_clean_face_eV": {"rev-vdW-DF2": -0.01, "r²SCAN+rVV10": 0.0, "optB88-vdW": -0.02, "RPBE": 0.08, "range": "0.10 eV, of values near zero (0.02 eV without RPBE)", "signs": "too near zero to tell"}, "rates": {"about": "By transition-state theory, at kT/h over the highest in free energy of the top and the two sides, with no tunnelling, diffusion or count of equivalent paths. Where two fragments meet, a constant is per site, and is to be multiplied by both coverages. The adsorbate's atoms vibrate harmonically on a rigid slab, with imaginary modes and those under 50 cm⁻¹ raised to that, which understates the entropy of what is loosely bound. They leave out the layer's own vibrations and the entropy of its arrangements.", "°C": [200, 300, 400], "forward": {"rev-vdW-DF2_zero_point_change_to_the_top_eV": -0.04, "rev-vdW-DF2_prefactor_over_the_top_at_300_°C_per_s": "4.3e+11", "log10_rate_constant_per_s": {"rev-vdW-DF2": [7.6, 8.3, 8.8], "r²SCAN+rVV10": [7.8, 8.5, 9.0], "optB88-vdW": [7.6, 8.3, 8.8], "RPBE": [5.3, 6.4, 7.2], "range": [2.5, 2.1, 1.8], "range_without_RPBE": [0.2, 0.2, 0.2]}}, "backward": {"rev-vdW-DF2_zero_point_change_to_the_top_eV": 0.01, "rev-vdW-DF2_prefactor_over_the_top_at_300_°C_per_s": "1.3e+12", "log10_rate_constant_per_s": {"rev-vdW-DF2": [-1.0, 1.3, 2.9], "r²SCAN+rVV10": [-2.1, 0.4, 2.1], "optB88-vdW": [-0.8, 1.4, 3.0], "RPBE": [-2.8, -0.2, 1.6], "range": [2.0, 1.6, 1.4], "range_without_RPBE": [1.3, 1.0, 0.9]}}, "from_the_gas": {"about": "Of an ideal gas that is trapped at every collision, and then either leaves or takes this step, on 15 sites a nm². It assumes a free way to where the path begins, which may be a ready hole in the layer, so the real chance may be orders of magnitude lower.", "collisions_per_site_and_s_at_10_Pa": [12000.0, 11000.0, 10000.0], "log10_chance_per_collision_if_the_way_in_is_free": {"rev-vdW-DF2": [0.0, -0.1, -0.3], "r²SCAN+rVV10": [0.0, 0.0, 0.0], "optB88-vdW": [0.0, 0.0, -0.2], "RPBE": [-8.3, -7.6, -7.1], "range": [8.3, 7.6, 7.1], "range_without_RPBE": [0.0, 0.1, 0.3]}}}, "in_rev-vdW-DF2": {"apart": {"HCOOH*": "O to 1 Ir", "HCO*": "C to 1 Ir; O to 1 Ir", "OH*": "O to 2 Ir"}, "along_the_path": {"before": {"eV_against_the_top_on_the_structures_mesh": -0.06, "parting_C2–O4_Å": 1.53, "bonded": "O to 1 Ir (×2); C to 1 Ir"}, "top": {"eV_against_the_top_on_the_structures_mesh": 0.0, "parting_C2–O4_Å": 1.83, "bonded": "O to 1 Ir (×2); C to 1 Ir"}, "after": {"eV_against_the_top_on_the_structures_mesh": -0.4, "parting_C2–O4_Å": 3.07, "bonded": "O to 1 Ir (×2); C to 1 Ir"}}, "at_the_top": {"bonds_to_the_slab_Å": {"O1–Ir(s)": [2.08], "C2–Ir(s)": [2.05], "O4–Ir(s)": [2.14]}, "own_bonds_Å": {"O1–C2": 1.3, "C2–H3": 1.1, "O4–H5": 0.98}, "bader_charge_e": -0.64, "bader_charges_e": {"O1": -1.04, "C2": 0.73, "H3": 0.06, "O4": -0.92, "H5": 0.53}, "work_function_eV": {"the_layer_alone": 4.24, "with_it": 4.24}, "wavenumbers_cm-1": "275i 133 191 219 379 395 441 580 729 860 979 1192 1209 2918 3534", "to_the_nearest_spectators_Å": ["O4–H(l) 2.59", "O1–H(l) 2.90", "H5–H(l) 4.35"], "structure_Å": "O1 0.00 0.00 1.86; C2 -0.20 -1.27 1.69; H3 -0.23 -1.88 2.61; O4 -1.99 -1.32 1.31; H5 -2.27 -2.26 1.39; Ir(s) 0.15 0.68 -0.10; Ir(s) 0.59 -2.01 -0.05; Ir(s) -1.79 -1.10 -0.81; H(l) -4.05 0.23 1.56; H(l) -1.77 2.28 2.10; H(l) -4.41 -5.87 2.54"}}, "notes": ["Some of the clean face's values are from a cell of another width."], "doubts": ["The barrier to getting through the layer from the gas has no estimate here, and may be what limits this step."], "run_times": ["a search for a fragment's layers with the learned potential PET-MAD (220 atoms): 7,544 s on 16 vCPUs (AMD EPYC).", "anneals by molecular dynamics, and relaxations with a learned potential, and not DFT (150 atoms): 92 s on one shared H100.", "relaxations with a learned potential, and not DFT (150 atoms): 2 s on one shared H100.", "rev-vdW-DF2 relaxation of a slab in our DFT code, 4 runs (150 atoms): 554 to 1,380 s each on 16 vCPUs (AMD EPYC).", "rev-vdW-DF2 single point on a slab in our DFT code, with a search for lower electronic states, 4 runs (150 to 155 atoms): 77 to 819 s each on 16 vCPUs (AMD EPYC, Intel Xeon).", "a search for a fragment's poses with the learned potential PET-MAD (125 atoms): 1,403 s on 16 vCPUs (Intel Xeon).", "a search for a step's saddles with the learned potential PET-MAD, 2 runs (125 to 155 atoms): 869 to 2,178 s each on 16 vCPUs (AMD EPYC).", "a search for a fragment's poses among spectators with the learned potential PET-MAD (155 atoms): 557 s on 16 vCPUs (Intel Xeon).", "rev-vdW-DF2 search for a saddle and its ends in our DFT code, with the learned potential PET-MAD choosing the steps (155 atoms): 2,075 s on 16 vCPUs (AMD EPYC).", "r²SCAN+rVV10 single point on a slab in our DFT code, with a search for lower electronic states, 2 runs (150 to 155 atoms): 275 to 310 s each on 16 vCPUs (AMD EPYC).", "optB88-vdW single point on a slab in our DFT code, with a search for lower electronic states, 2 runs (150 to 155 atoms): 130 to 316 s each on 16 vCPUs (Intel Xeon).", "RPBE single point on a slab in our DFT code, with a search for lower electronic states, 2 runs (150 to 155 atoms): 76 to 110 s each on 16 vCPUs (AMD EPYC, Intel Xeon).", "rev-vdW-DF2 force constants of an adsorbate by finite differences in our DFT code (155 atoms): 1,535 s on 16 vCPUs (Intel Xeon)."]}